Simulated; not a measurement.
{"formula": "C7H15BrN2O", "space_group": "P2_1", "property": "effective masses", "method": {"name": "r²SCAN+rVV10 without spin–orbit coupling or phonons, as the bare bands' conductivity masses, averaged over each edge's carriers at 300 K", "program": "The DFT code and BoltzTraP2 26.3.1"}, "notes": ["A carrier's mass is the harmonic mean over directions.", "The distance to the next band is the least at one k-point, among the states within 0.1 eV of the edge.", "A density-of-states mass gives the effective density of states at 300 K, and can lie under the conductivity mass where a band isn't parabolic.", "Coordinates of k are in the reciprocal axes of the conventional cell.", "The remaining notes are on the crystal's structure and ground state.", "In a crystal of molecules, the gap in r²SCAN+rVV10 was typically 35 to 45% narrower than by G₀W₀ in our tests."], "caution": "Some of these results are doubtful; see the notes after them.", "values": {"electron_mass_mₑ": 3.0, "electron_masses_by_direction_mₑ": {"at 11° from the normal to the bc plane": 2.3, "at 11° from c": 3.0, "along b": 4.3}, "electron_density_of_states_mass_mₑ": 2.6, "effective_density_of_conduction_states_at_300_K_per_cm3": 1e+20, "conduction_bottom_at": "Γ", "distance_to_the_next_conduction_band_eV": 0.0, "hole_mass_mₑ": 13, "hole_masses_by_direction_mₑ": {"along b": 6.9, "at 7° from c": 17, "at 7° from the normal to the bc plane": 32}, "hole_density_of_states_mass_mₑ": 13, "effective_density_of_valence_states_at_300_K_per_cm3": 1.1e+21, "valence_top_at": "zone-boundary point k = (0, 0, 0.5)", "distance_to_the_next_valence_band_eV": 0.0}, "structure": {"cell": {"a": 7.44, "b": 9.004, "c": 7.815, "beta": 106.33}, "sites": [["C", "2a", 0.0652, -0.0064, 0.2534], ["C", "2a", 0.083, 0.844, 0.1914], ["C", "2a", 0.0932, 0, 0.4573], ["C", "2a", 0.2583, 0.9382, 0.8583], ["C", "2a", 0.2917, 0.9531, 0.5514], ["C", "2a", 0.3723, 0.1679, 0.7575], ["C", "2a", 0.4332, 0.4479, 0.1946], ["H", "2a", 0.0756, 0.5344, 0.8135], ["H", "2a", 0.0671, 0.1161, 0.4856], ["H", "2a", 0.1587, 0.4462, 0.5431], ["H", "2a", 0.1181, 0.985, 0.8184], ["H", "2a", 0.1666, 0.0656, 0.2159], ["H", "2a", 0.2529, 0.8183, 0.8399], ["H", "2a", 0.2301, 0.2107, 0.7211], ["H", "2a", 0.3011, 0.8319, 0.5533], ["H", "2a", 0.3315, 0.9669, 0.9956], ["H", "2a", 0.3538, 0.4993, 0.2765], ["H", "2a", 0.3879, 0.9979, 0.4816], ["H", "2a", 0.377, 0.4813, 0.0558], ["H", "2a", 0.4352, 0.3275, 0.2081], ["H", "2a", 0.4495, 0.2125, 0.6695], ["H", "2a", 0.4437, 0.1961, 0.8953], ["O", "2a", 0.0331, 0.4043, 0.4915], ["N", "2a", 0.0949, 0.724, 0.1431], ["N", "2a", 0.3685, 0.0023, 0.7425], ["Br", "2a", 0.408, 0.5623, 0.7151]], "relaxed_in": "r²SCAN+rVV10", "starting_structure": "a measured one from the Crystallography Open Database"}, "ground_state": {"method": "r²SCAN+rVV10", "program": "dft", "energy_above_hull_meV_per_atom": 178, "magnetic_order": "none"}, "notes_on_the_results": {"on_the_method": {"known_error": "We have no test on crystals of molecules or on bands as narrow as its holes', whose masses depend strongly on the functional, and whose real carriers often hop as small polarons."}}, "run_times": {"this_property": ["r²SCAN+rVV10 single point with band energies, 5 runs (52 atoms, 3×3×3 k-mesh): from 18 s (bands at 34 k-points) to 81 s (bands at 320 k-points) on 16 vCPUs (AMD EPYC), summing to 3.9 min.", "BoltzTraP2, band interpolation and Boltzmann transport (52 atoms, 10 bands, 292 irreducible k-points): 5 s on 4 vCPUs (AMD EPYC).", "Together these used 62 vCPU-minutes."]}}